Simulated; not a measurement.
{"formula": "TiSi", "space_group": "Pnma", "property": "electron–phonon coupling and superconductivity", "method": {"name": "Harmonic phonons and their coupling to the electrons by linear response in r²SCAN, without spin–orbit coupling, and then the isotropic Eliashberg equations, with an assumed μ* of 0.13, the conventional value (arXiv:cond-mat/9604124), which we take at the phonons' root mean square energy", "program": "dft", "known_error": "In our tests on 39 superconductors it gave 0.3 to 5.5 times the measured transition temperature, and typically 1.3 times, on 20 its λ was typically 1.5 times the value inferred from experiment, and a few metals that hardly superconduct, or don't, got transitions of up to 12 K."}, "notes": ["The mesh of phonons stands for a supercell 13 Å wide. The electrons' smearing of 0.4 eV, with which the phonons were calculated, can hide a weak charge-density wave.", "A transition temperature of zero means that none was found down to 0.1 K."], "values": {"electron_phonon_coupling_lambda": 0.12, "lambda_by_the_element_that_moves": {"Ti": 0.07, "Si": 0.05}, "three_lowest_branches_share_of_lambda_percent": 16, "most_strongly_coupled_share_of_the_zone_that_gives_half_of_lambda_percent": 31, "superconducting_temperature_K": 0.0, "superconducting_temperature_at_other_mu_star_K": {"0.10": 0, "0.16": 0}, "superconducting_temperature_anisotropic_K": 0.0, "sommerfeld_coefficient_with_phonon_enhancement_mJ_per_K2_per_mol_of_formula_units": 1.2, "states_of_both_spins_at_fermi_level_per_eV_per_atom": 0.23, "plasma_energy_eV": 2.5, "root_mean_square_fermi_speed_1e6_m_per_s": 0.38, "coupling_weighted_logarithmic_mean_phonon_energy_meV": 30, "coupling_weighted_root_mean_square_phonon_energy_meV": 34, "lambda_times_mean_square_phonon_energy_meV2": 140, "phonon_energy_below_which_half_of_lambda_lies_meV": 29, "highest_phonon_energy_meV": 58}, "structure": {"cell": {"a": 6.513, "b": 3.628, "c": 4.99}, "sites": [["Ti", "4c", 0.1759, 0.25, 0.1282], ["Si", "4c", 0.044, 0.25, 0.6449]], "relaxed_in": "r²SCAN", "starting_structure": "a calculated one from the Materials Project"}, "measured": ["The measured resistivity is about 60 μΩ cm, at 300 K (quoted by Hsu et al., Nanoscale Research Letters, 2012).", "A measured resistivity includes scattering by defects, and in a magnet by spins."], "ground_state": {"method": "r²SCAN", "program": "dft", "energy_above_hull_meV_per_atom": 0, "magnetic_order": "none"}, "notes_on_the_results": {"notes": ["With an eighth of the points on the mesh for the Fermi surface, λ comes out 6% lower. That is usually mostly the coarser mesh's own error, and no error bar. The full mesh's density of states is within 3% of the converged one. The phonons' own mesh wasn't refined. The phonons were calculated directly at only some of the wavevectors that would double the primitive cell, so an instability there could be missed. They are only interpolated at q = (0, 0, 0.5), q = (0, 0.5, 0), q = (0, 0.5, 0.5), q = (0.5, 0, 0), q = (0.5, 0, 0.5) and q = (0.5, 0.5, 0.5) in the reciprocal axes of the cell that is given."]}, "run_times": {"this_property": ["r²SCAN single point, 2 runs (8 atoms): 5 s (80 k-points) and 7 s (700 k-points) on 4 vCPUs.", "r²SCAN relaxation (8 atoms, 320 k-points, 3 steps): 14 s on 4 vCPUs (Intel Xeon 6975P-C).", "r²SCAN DFPT electron–phonon coupling with its ground state, Boltzmann resistivity and Eliashberg equations (8 atoms, 486 k-points, 18-point q-mesh, 9,216-point fine k- and q-mesh): 40 min on 60 vCPUs (AMD EPYC).", "Together these used 40 vCPU-hours."]}}